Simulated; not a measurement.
{"formula": "MgSb4Se7", "space_group": "C2/m", "property": "orbital make-up of the electronic states", "method": {"name": "r²SCAN+rVV10, with Löwdin's projections of the states", "program": "our DFT code", "known_error": "In our tests on 61 crystals, our DFT code and VASP agreed within 0.05 eV on a centre and 1 point on a share nine times in ten, but another choice of orbitals often changes a share by 10 to 60% of itself, and typically moves a centre by 0.1 eV, or by 0.3 for an early metal's d and 0.7 for a metal's p."}, "notes": ["Our DFT code projects the states on free atoms' orbitals, made orthogonal by Löwdin's method, and our own script averages over energy, so counts and shares are approximate.", "A shell's centre is the mean energy of the middle 80% of its filled states, over all its element's atoms, and its marks are the means around their 10% and 90% points. Its count includes its share of the bonds, so a formally empty shell has one too.", "Energies are from the valence-band top, and states are counted down to −17 eV. A shell may have gaps between its marks, so its centre is a mean and needn't be a level. Weight in a distant band can pull a mark far out, and the centre too.", "The shares of the highest filled and the lowest empty state are means over any states that are degenerate with them. Those within 0.3 eV can differ, since a flatter band nearby can outweigh that state.", "The rest of the states lies in shells that aren't named, such as most elements' outer s, or in no orbital, as between the atoms. Most metals' empty p shells aren't projected on, so their neighbours' counts and shares take in part of that weight.", "These states are calculated without spin–orbit coupling, which would split Sb 5p and Se 4p.", "The remaining notes are on the crystal's structure and ground state.", "Without spin–orbit coupling, a narrow gap in r²SCAN+rVV10 of a compound of Sb, Te, Hg or Tl can be too wide as well as too narrow.", "With spin–orbit coupling a gap in r²SCAN+rVV10 is usually too narrow, so it needn't be nearer the real one than the gap without."], "structure": {"cell": {"a": 13.326, "b": 4.019, "c": 12.478, "beta": 105.13}, "sites": [["Mg", "2a", 0, 0, 0], ["Sb", "4i", 0.1251, 0, 0.4384], ["Sb", "4i", 0.3304, 0, 0.155], ["Se", "2d", 0, 0.5, 0.5], ["Se", "4i", 0.0262, 0, 0.7974], ["Se", "4i", 0.2599, 0, 0.6401], ["Se", "4i", 0.3503, 0, 0.9516]], "relaxed_in": "r²SCAN+rVV10", "starting_structure": "a calculated one, made by putting other elements into a structure from the Materials Project or the Crystallography Open Database and relaxing it with the learned potential PET-OMat"}, "values": {"filled_shells": {"Sb 5s": {"electrons_per_atom": 1.9, "centre_eV": -8.66, "lower_mark_eV": -13.0, "upper_mark_eV": -1.6}, "Sb 5p": {"electrons_per_atom": 2.5, "centre_eV": null, "lower_mark_eV": null, "upper_mark_eV": -2.1}, "Se 4p": {"electrons_per_atom": 4.6, "centre_eV": -2.88, "lower_mark_eV": -5.9, "upper_mark_eV": -1.0}}, "shares_within_0.3_eV_of_the_valence_band_top_percent": {"Se 4p": 73, "Sb 5s": 18, "Sb 5p": 6, "the rest": 3}, "shares_within_0.3_eV_of_the_conduction_band_bottom_percent": {"Sb 5p": 70, "Se 4p": 12, "Sb 5s": 2, "the rest": 17}, "shares_of_the_highest_filled_state_percent": {"Se 4p": 68, "Sb 5s": 21, "Sb 5p": 8, "the rest": 3}, "shares_of_the_lowest_empty_state_percent": {"Sb 5p": 76, "Se 4p": 2, "Sb 5s": 1, "the rest": 21}}, "ground_state": {"method": "r²SCAN+rVV10", "program": "our DFT code", "energy_above_hull_meV_per_atom": 13, "magnetic_order": "none"}, "notes_on_the_results": {"notes": ["Part of Sb 5p lies far down, among the s bands, which pull its lower mark down to −11.5 eV, and can pull its centre too, which comes out at −4.45 eV, so neither is given as a value."]}, "run_times": {"this_property": ["Our DFT code, r²SCAN+rVV10 single point with density of states (12 atoms, 192 k-points, 1,125-point k-mesh for the density of states): 91 s on 16 vCPUs (Intel Xeon)."]}}